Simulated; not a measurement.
{"material": "Al(001) on YF₃(001) (β-YF₃ structure)", "family": "metal films on oxides and halides", "design": {"metal": "Al(001)", "substrate": "YF3(001)"}, "interface": "Al(001) on YF₃(001) (β-YF₃ structure)", "metal_structure": "fcc", "model": "A clean film on a clean face, at 0 K. It is strained to a common cell with at least six of its atoms to a layer, and never to a smaller one or a multiple of that, even where the two lattices match, so it usually meets the face at many different sites. The work of adhesion is the work to part them, or twice the metal's surface energy if that is less. The contact angle follows from it by the Young–Dupré equation.", "method": "r²SCAN+rVV10 with PAW at 450 eV, in the DFT code. The learned potential PET-MAD searched for the face's reconstruction and the film's placing, and DFT relaxed the lowest that it found, with the ceramic's lower half held and the film's outer layers rigid. There is no dipole correction. Each material's crystal and surface energy, and an insulator's band edges, were calculated once beforehand, and aren't among this design's timed runs.", "check_against_measurements": {"summary": "The work of adhesion was compared with published wetting, mostly read at second hand (Harding 1970, Ogino 1973, Li 1992, Gladkikh 2015, and others). Nearly all is of liquid drops, whose works were divided by 0.78, the median ratio of the liquids' measured tensions to the calculated surface energies. On 46 pairs, changes were 0.73 J/m² off, against 0.84 for predicting none, but changes of substrate alone were no better than predicting none, and Fe, Co and Ni on silica came out about 1 J/m² too low. So the least change is supported only for a change of metal. A single contact angle, fitted to all pairs, does better, at 0.60. Pairs that reacted in the laboratory were left out, though some are allowed here, such as Ti on MgO. The angle was not scored, and the height and the barrier are unchecked. Three pairs that were found later, on Y₂O₃ and BaTiO₃, were missed by 0.4 to 0.6 J/m², and leave those figures nearly as they are. Only 16 of the listed crystals were compared, so the rest are unchecked, as are films of Sb, Bi and compounds.", "properties": {"work of adhesion": {"bar": "missed, with an error in a change of 0.73 J/m² where at most 0.45 was allowed, and 73% of signs right where 80% were needed", "least_change_taken_as_resolved": "0.8 J/m²"}}, "failed": {"a work of adhesion's change between two substrates": "an error in a change of 0.68 J/m², against a bar of 0.45 and 0.60 for predicting no change"}}, "work_of_adhesion_J_per_m2": 0.53, "work_to_part_J_per_m2": 0.53, "work_to_part_before_sides_relax_J_per_m2": 1.02, "work_to_part_by_PET_MAD_J_per_m2": 0.49, "given_back_as_sides_relax_J_per_m2": {"film": 0.16, "ceramic": 0.34}, "contact_angle_degrees": 124, "metal_surface_energy_J_per_m2": 1.2, "ceramic_surface_energy_mean_of_both_faces_J_per_m2": 1.05, "first_layer_above_highest_ceramic_atom_angstrom": 2.07, "first_layer_to_nearest_ceramic_atom": {"Al–F": {"least_angstrom": 1.84, "mean_angstrom": 2.91, "film_atoms": 17, "film_atoms_near_the_least": 5, "near_means_within_angstrom": 0.35}, "Al–Y": {"least_angstrom": 3.17, "mean_angstrom": 3.69, "film_atoms": 17, "film_atoms_near_the_least": 5, "near_means_within_angstrom": 0.35}}, "in_the_top_angstrom_of_a_cell_of_the_bare_face": "3 F and 1 Y", "area_angstrom2": 130.6, "film_principal_strains": [0.0228, -0.0564], "angle_as_laid_between_film_shortest_in_plane_bond_and_face_shortest_repeat_degrees": 24.7, "k_mesh": [4, 2, 1], "electron_barrier_with_HSE06_edges_eV": 3.54, "ceramic_HSE06_gap_on_its_mesh_eV": 10.32, "barrier_range_over_the_middle_atoms_eV": 1.21, "barrier_definition": "The bulk's HSE06 conduction edge, lined up on the electrostatic potential at the slab's middle atoms, less the slab's r²SCAN+rVV10 Fermi level. The range is the span of those atoms' line-ups. That span is between single sites of a thin, relaxed slab, and isn't the mean's error. In 173 test designs the innermost atoms alone moved the mean by at most about 0.25 eV.", "bulk_HSE06_and_r2SCAN_edges_seconds_on_16_CPUs": 31, "crystals": ["YF₃ is indexed in Pnma, with a = 6.364 Å, b = 6.838 Å, c = 4.347 Å, as DFT relaxed it. It started from the Crystallography Open Database's entry 4124705, which PET-MAD relaxed first."], "structure_relaxed_by_PET_MAD": {"cell_angstrom": [[6.364, 0.0, 0.0], [0.0, 20.515, 0.0], [0.0, 0.0, 27.799]], "elements": ["F", "F", "F", "F", "F", "F", "F", "F", "F", "Y", "Y", "Y", "Y", "Y", "Y", "F", "F", "F", "F", "F", "F", "F", "F", "F", "F", "F", "F", "F", "F", "F", "F", "F", "F", "Y", "Y", "Y", "Y", "Y", "Y", "F", "F", "F", "F", "F", "F", "F", "F", "F", "F", "F", "F", "F", "F", "F", "F", "F", "F", "Y", "Y", "Y", "Y", "Y", "Y", "F", "F", "F", "F", "F", "F", "F", "F", "F", "F", "F", "F", "F", "F", "F", "F", "F", "F", "Y", "Y", "Y", "Y", "Y", "Y", "F", "F", "F", "F", "F", "F", "F", "F", "F", "Al", "Al", "Al", "Al", "Al", "Al", "Al", "Al", "Al", "Al", "Al", "Al", "Al", "Al", "Al", "Al", "Al", "Al", "Al", "Al", "Al", "Al", "Al", "Al", "Al", "Al", "Al", "Al", "Al", "Al", "Al", "Al", "Al", "Al", "Al", "Al", "Al", "Al", "Al", "Al", "Al", "Al", "Al", "Al", "Al", "Al", "Al", "Al", "Al", "Al", "Al", "Al", "Al", "Al", "Al", "Al", "Al", "Al", "Al", "Al", "Al", "Al", "Al", "Al", "Al", "Al", "Al", "Al"], "positions_angstrom": [[2.521, 3.184, 5.501], [2.521, 10.023, 5.501], [2.521, 16.861, 5.501], [2.522, 0.232, 5.5], [2.522, 7.071, 5.5], [2.522, 13.909, 5.5], [0.271, 5.128, 6.167], [0.271, 11.967, 6.167], [0.271, 18.805, 6.167], [3.981, 1.709, 6.3], [3.981, 8.547, 6.3], [3.981, 15.386, 6.3], [2.376, 5.128, 6.665], [2.376, 11.966, 6.665], [2.376, 18.805, 6.665], [6.081, 1.709, 6.825], [6.081, 8.548, 6.825], [6.081, 15.386, 6.825], [4.338, 3.858, 6.897], [4.338, 10.697, 6.897], [4.338, 17.535, 6.897], [4.338, 6.398, 6.897], [4.338, 13.237, 6.897], [4.338, 20.075, 6.897], [1.156, 3.779, 8.04], [1.156, 10.618, 8.04], [1.156, 17.456, 8.04], [1.156, 6.478, 8.039], [1.156, 13.316, 8.039], [1.156, 20.155, 8.039], [3.018, 1.71, 8.199], [3.018, 8.548, 8.199], [3.018, 15.386, 8.199], [5.627, 5.129, 8.245], [5.627, 11.967, 8.245], [5.627, 18.805, 8.245], [0.832, 1.71, 8.853], [0.832, 8.548, 8.853], [0.832, 15.386, 8.853], [3.321, 5.129, 8.955], [3.321, 11.967, 8.955], [3.321, 18.806, 8.955], [5.308, 2.987, 9.094], [5.308, 9.826, 9.094], [5.308, 16.664, 9.094], [5.308, 0.432, 9.094], [5.308, 7.271, 9.094], [5.308, 14.109, 9.094], [2.138, 2.974, 10.297], [2.152, 9.84, 10.263], [2.162, 16.664, 10.268], [2.167, 0.416, 10.274], [2.15, 7.287, 10.302], [2.19, 14.116, 10.264], [0.243, 5.116, 10.434], [0.195, 11.956, 10.447], [0.199, 18.787, 10.461], [4.029, 1.721, 10.534], [4.033, 8.549, 10.522], [4.053, 15.395, 10.562], [2.458, 5.149, 11.08], [2.42, 11.982, 10.956], [2.415, 18.817, 10.968], [6.234, 1.645, 11.158], [6.235, 8.602, 11.169], [6.258, 15.348, 11.185], [4.333, 3.836, 11.227], [4.258, 10.717, 11.384], [4.28, 17.545, 11.362], [4.381, 6.472, 11.287], [4.294, 13.266, 11.483], [4.276, 20.077, 11.486], [1.236, 3.893, 12.553], [1.335, 10.746, 12.544], [1.321, 17.573, 12.551], [1.111, 6.423, 12.548], [1.227, 13.232, 12.515], [1.175, 20.072, 12.58], [3.016, 1.721, 12.55], [3.041, 8.548, 12.549], [3.046, 15.409, 12.567], [5.584, 5.08, 12.611], [5.686, 11.89, 12.657], [5.682, 18.743, 12.677], [0.937, 1.766, 13.094], [0.968, 8.567, 13.097], [0.984, 15.391, 13.16], [3.493, 5.168, 13.195], [3.701, 11.946, 13.786], [3.707, 18.63, 13.746], [5.515, 3.048, 13.488], [5.614, 9.905, 13.566], [5.602, 16.68, 13.506], [5.478, 0.423, 13.856], [5.486, 7.17, 13.822], [5.696, 13.824, 13.98], [3.942, 3.365, 16.179], [1.211, 2.363, 16.22], [5.073, 0.921, 15.666], [2.846, 5.891, 16.14], [6.548, 4.828, 16.234], [4.194, 9.485, 16.258], [1.573, 8.361, 16.21], [5.348, 7.144, 15.695], [3.334, 11.913, 15.582], [0.734, 11.021, 16.136], [4.443, 15.824, 16.297], [2.06, 14.211, 16.178], [5.749, 13.43, 15.906], [3.714, 18.304, 15.537], [1.444, 16.815, 16.149], [2.399, 20.522, 16.2], [6.29, 19.04, 16.254], [5.772, 2.93, 18.244], [3.159, 1.718, 18.251], [0.513, 0.513, 18.187], [4.677, 5.36, 18.212], [2.068, 4.161, 18.233], [6.138, 9.0, 18.196], [3.514, 7.737, 18.234], [0.905, 6.58, 18.231], [5.049, 11.419, 18.064], [2.415, 10.196, 18.242], [6.541, 15.031, 18.124], [3.936, 13.777, 18.18], [1.308, 12.617, 18.284], [5.451, 17.433, 18.274], [2.79, 16.189, 18.365], [4.33, 19.841, 18.129], [1.77, 18.649, 18.241], [3.935, 3.554, 20.304], [1.314, 2.348, 20.304], [5.058, 1.141, 20.304], [2.812, 5.968, 20.304], [6.555, 4.761, 20.304], [4.309, 9.588, 20.304], [1.688, 8.382, 20.304], [5.432, 7.175, 20.304], [3.186, 12.002, 20.304], [0.565, 10.795, 20.304], [4.683, 15.622, 20.304], [2.063, 14.415, 20.304], [5.806, 13.209, 20.304], [3.56, 18.036, 20.304], [0.94, 16.829, 20.304], [2.437, 20.449, 20.304], [6.181, 19.242, 20.304], [5.807, 2.951, 22.299], [3.186, 1.744, 22.299], [0.565, 0.538, 22.299], [4.683, 5.365, 22.299], [2.063, 4.158, 22.299], [6.181, 8.985, 22.299], [3.56, 7.778, 22.299], [0.94, 6.571, 22.299], [5.058, 11.398, 22.299], [2.437, 10.192, 22.299], [6.555, 15.019, 22.299], [3.935, 13.812, 22.299], [1.314, 12.605, 22.299], [5.432, 17.432, 22.299], [2.812, 16.226, 22.299], [4.309, 19.846, 22.299], [1.688, 18.639, 22.299]]}, "structure_relaxed_by_DFT": {"cell_angstrom": [[6.364, 0.0, 0.0], [0.0, 20.515, 0.0], [0.0, 0.0, 27.799]], "elements": ["F", "F", "F", "F", "F", "F", "F", "F", "F", "Y", "Y", "Y", "Y", "Y", "Y", "F", "F", "F", "F", "F", "F", "F", "F", "F", "F", "F", "F", "F", "F", "F", "F", "F", "F", "Y", "Y", "Y", "Y", "Y", "Y", "F", "F", "F", "F", "F", "F", "F", "F", "F", "F", "F", "F", "F", "F", "F", "F", "F", "F", "Y", "Y", "Y", "Y", "Y", "Y", "F", "F", "F", "F", "F", "F", "F", "F", "F", "F", "F", "F", "F", "F", "F", "F", "F", "F", "Y", "Y", "Y", "Y", "Y", "Y", "F", "F", "F", "F", "F", "F", "F", "F", "F", "Al", "Al", "Al", "Al", "Al", "Al", "Al", "Al", "Al", "Al", "Al", "Al", "Al", "Al", "Al", "Al", "Al", "Al", "Al", "Al", "Al", "Al", "Al", "Al", "Al", "Al", "Al", "Al", "Al", "Al", "Al", "Al", "Al", "Al", "Al", "Al", "Al", "Al", "Al", "Al", "Al", "Al", "Al", "Al", "Al", "Al", "Al", "Al", "Al", "Al", "Al", "Al", "Al", "Al", "Al", "Al", "Al", "Al", "Al", "Al", "Al", "Al", "Al", "Al", "Al", "Al", "Al", "Al"], "positions_angstrom": [[2.521, 3.184, 5.501], [2.521, 10.023, 5.501], [2.521, 16.861, 5.501], [2.522, 0.232, 5.5], [2.522, 7.071, 5.5], [2.522, 13.909, 5.5], [0.271, 5.128, 6.167], [0.271, 11.967, 6.167], [0.271, 18.805, 6.167], [3.981, 1.709, 6.3], [3.981, 8.547, 6.3], [3.981, 15.386, 6.3], [2.376, 5.128, 6.665], [2.376, 11.966, 6.665], [2.376, 18.805, 6.665], [6.081, 1.709, 6.825], [6.081, 8.548, 6.825], [6.081, 15.386, 6.825], [4.338, 3.858, 6.897], [4.338, 10.697, 6.897], [4.338, 17.535, 6.897], [4.338, 6.398, 6.897], [4.338, 13.237, 6.897], [4.338, 20.075, 6.897], [1.156, 3.779, 8.04], [1.156, 10.618, 8.04], [1.156, 17.456, 8.04], [1.156, 6.478, 8.039], [1.156, 13.316, 8.039], [1.156, 20.155, 8.039], [3.018, 1.71, 8.199], [3.018, 8.548, 8.199], [3.018, 15.386, 8.199], [5.627, 5.129, 8.245], [5.627, 11.967, 8.245], [5.627, 18.805, 8.245], [0.832, 1.71, 8.853], [0.832, 8.548, 8.853], [0.832, 15.386, 8.853], [3.321, 5.129, 8.955], [3.321, 11.967, 8.955], [3.321, 18.806, 8.955], [5.308, 2.987, 9.094], [5.308, 9.826, 9.094], [5.308, 16.664, 9.094], [5.308, 0.432, 9.094], [5.308, 7.271, 9.094], [5.308, 14.109, 9.094], [2.144, 2.979, 10.262], [2.164, 9.848, 10.235], [2.17, 16.672, 10.244], [2.186, 0.414, 10.248], [2.169, 7.284, 10.26], [2.214, 14.11, 10.232], [0.237, 5.118, 10.377], [0.216, 11.952, 10.4], [0.217, 18.798, 10.413], [4.037, 1.732, 10.558], [4.04, 8.558, 10.535], [4.059, 15.407, 10.575], [2.441, 5.156, 11.08], [2.435, 11.988, 10.995], [2.423, 18.823, 11.009], [6.256, 1.65, 11.115], [6.264, 8.58, 11.112], [6.288, 15.34, 11.125], [4.323, 3.868, 11.19], [4.272, 10.73, 11.328], [4.288, 17.572, 11.309], [4.386, 6.488, 11.296], [4.318, 13.274, 11.457], [4.286, 20.094, 11.481], [1.201, 3.9, 12.503], [1.313, 10.733, 12.508], [1.297, 17.574, 12.518], [1.07, 6.432, 12.472], [1.214, 13.234, 12.46], [1.158, 20.086, 12.534], [2.977, 1.738, 12.496], [3.007, 8.549, 12.492], [3.01, 15.407, 12.504], [5.556, 5.086, 12.643], [5.684, 11.884, 12.663], [5.674, 18.748, 12.706], [0.908, 1.779, 13.109], [0.944, 8.553, 13.106], [0.961, 15.384, 13.168], [3.44, 5.173, 13.14], [3.615, 11.943, 13.66], [3.641, 18.591, 13.654], [5.458, 3.019, 13.354], [5.546, 9.84, 13.396], [5.544, 16.636, 13.346], [5.461, 0.439, 13.824], [5.519, 7.137, 13.897], [5.7, 13.807, 13.93], [3.936, 3.418, 16.11], [1.208, 2.331, 16.219], [5.003, 0.91, 15.654], [2.795, 5.907, 16.068], [6.538, 4.764, 16.17], [4.271, 9.561, 16.174], [1.643, 8.389, 16.19], [5.353, 7.142, 15.787], [3.27, 11.918, 15.472], [0.621, 10.954, 16.082], [4.54, 15.833, 16.174], [2.101, 14.269, 16.125], [5.736, 13.388, 15.884], [3.572, 18.255, 15.46], [1.199, 16.796, 16.129], [2.359, 20.496, 16.138], [6.184, 19.038, 16.185], [5.757, 2.933, 18.156], [3.159, 1.705, 18.15], [0.482, 0.497, 18.122], [4.662, 5.364, 18.122], [2.066, 4.152, 18.15], [6.148, 9.005, 18.104], [3.534, 7.755, 18.129], [0.897, 6.577, 18.129], [5.042, 11.424, 18.059], [2.43, 10.212, 18.134], [6.522, 15.016, 18.08], [3.934, 13.781, 18.092], [1.296, 12.612, 18.151], [5.421, 17.421, 18.191], [2.793, 16.18, 18.216], [4.288, 19.821, 18.06], [1.73, 18.627, 18.14], [3.928, 3.548, 20.19], [1.307, 2.341, 20.19], [5.051, 1.134, 20.19], [2.804, 5.962, 20.19], [6.548, 4.755, 20.19], [4.302, 9.582, 20.19], [1.681, 8.375, 20.19], [5.425, 7.168, 20.19], [3.179, 11.996, 20.19], [0.558, 10.789, 20.19], [4.676, 15.616, 20.19], [2.056, 14.409, 20.19], [5.799, 13.202, 20.19], [3.553, 18.029, 20.19], [0.933, 16.823, 20.19], [2.43, 20.443, 20.19], [6.174, 19.236, 20.19], [5.8, 2.945, 22.185], [3.179, 1.738, 22.185], [0.558, 0.531, 22.185], [4.676, 5.358, 22.185], [2.056, 4.151, 22.185], [6.174, 8.978, 22.185], [3.553, 7.772, 22.185], [0.933, 6.565, 22.185], [5.051, 11.392, 22.185], [2.43, 10.185, 22.185], [6.548, 15.012, 22.185], [3.928, 13.806, 22.185], [1.307, 12.599, 22.185], [5.425, 17.426, 22.185], [2.804, 16.219, 22.185], [4.302, 19.84, 22.185], [1.681, 18.633, 22.185]]}, "run_times": ["search of a film's placings with PET-MAD (164 atoms): 160 s on 16 vCPUs (AMD EPYC).", "r²SCAN+rVV10 relaxation of a slab, 5 runs (68 to 164 atoms): 55 to 598 s each on 16 vCPUs (AMD EPYC, Intel Xeon).", "r²SCAN+rVV10 levels of a slab (164 atoms): 94 s on 16 vCPUs (AMD EPYC)."]}